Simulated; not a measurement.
{"formula": "C10H18Cu3N4O16P4", "space_group": "P-1", "property": "Bader charges", "method": {"name": "r²SCAN+rVV10, with Bader's analysis of the density", "program": "our DFT code", "known_error": "In our tests on over 100 crystals, our DFT code's and VASP's mean charges of an element differed by 0.01 e in the median, and by about 0.3 e at most, in perchlorates, where our DFT code's match a calculation with all the electrons."}, "notes": ["Sites are numbered by element in the order of the structure's list, and are given only where an element's atoms differ by 0.05 e or more.", "A Bader charge is not an oxidation state: in a salt it's usually smaller, and in an alloy it also counts how the atoms share the space.", "Our own script averages the atoms' charges, and gives any maximum of the density on a bond between two like atoms of a non-metal or metalloid to those atoms.", "The remaining notes are on the crystal's structure and ground state.", "r²SCAN binds monovalent Cu in oxides too weakly against divalent Cu and the metal, by about 0.1 eV for each Cu atom in our test against measurement. So it makes Cu₂O unstable against CuO and Cu, though the real one is stable.", "Without a U, the gap in r²SCAN+rVV10 of a compound with moments on an open d shell can be several times too narrow.", "r²SCAN+rVV10 can choose the wrong magnetic order, or give one to a crystal that really has none."], "caution": "The crystal's structure or ground state is in some doubt; see the notes after the results.", "structure": {"cell": {"a": 7.274, "b": 8.136, "c": 9.509, "alpha": 105.23, "beta": 107.3, "gamma": 100.9}, "sites": [["N", "2i", 0.143, 0.4171, 0.9035], ["N", "2i", 0.2704, 0.6326, 0.8377], ["H", "2i", -0.0199, 0.0033, 0.6933], ["H", "2i", 0.0438, 0.5655, 0.6126], ["H", "2i", 0.1119, 0.724, 0.3116], ["H", "2i", 0.1266, 0.3387, 0.971], ["H", "2i", 0.2138, 0.0575, 0.7314], ["H", "2i", 0.3081, 0.5825, 0.5223], ["H", "2i", 0.3108, 0.8918, 0.8476], ["H", "2i", 0.4085, 0.6232, 0.0679], ["H", "2i", 0.4755, 0.1539, 0.0379], ["Cu", "1a", 0, 0, 0], ["Cu", "2i", 0.4188, 0.2455, 0.5675], ["C", "2i", 0.0192, 0.3891, 0.7537], ["C", "2i", 0.0981, 0.5267, 0.7129], ["C", "2i", 0.2932, 0.5649, 0.9527], ["C", "2i", 0.4006, 0.7989, 0.8493], ["C", "2i", 0.4841, 0.7833, 0.718], ["P", "2i", 0.3357, 0.3491, 0.2735], ["P", "2i", 0.3786, 0.9907, 0.2633], ["O", "2i", 0.1111, 0.032, 0.7751], ["O", "2i", 0.1539, 0.2487, 0.1225], ["O", "2i", 0.2137, 0.9098, 0.1015], ["O", "2i", 0.2933, 0.3667, 0.4254], ["O", "2i", 0.2953, 0.0212, 0.3959], ["O", "2i", 0.3286, 0.7122, 0.5655], ["O", "2i", 0.4345, 0.5296, 0.2682], ["O", "2i", 0.4723, 0.1198, 0.7179]], "relaxed_in": "r²SCAN+rVV10", "starting_structure": "a measured one from the Crystallography Open Database"}, "values": {"mean_charges_e": {"N": -1.35, "H": 0.35, "Cu": 1.29, "C": 0.32, "P": 3.63, "O": -1.41}, "charges_of_unlike_sites_e": {"H1": 0.62, "H2": 0.14, "H3": 0.17, "H4": 0.56, "H5": 0.61, "H6": 0.62, "H7": 0.13, "H8": 0.22, "H9": 0.08, "Cu1": 1.33, "Cu2": 1.27, "C1": 0.43, "C2": 0.4, "C3": 1.1, "C4": 0.34, "C5": -0.64, "O1": -1.25, "O2": -1.48, "O3": -1.48, "O4": -1.48, "O5": -1.47, "O6": -1.16, "O7": -1.48, "O8": -1.47}, "mean_basin_volumes_Å3": {"N": 12.1, "H": 3.5, "Cu": 11.1, "C": 8.9, "P": 3.4, "O": 15.2}}, "ground_state": {"method": "r²SCAN+rVV10", "program": "our DFT code", "energy_above_hull_meV_per_atom": 209, "magnetic_order": "ferrimagnetic", "kind_of_order_is_decided_in_this_method": false}, "notes_on_the_results": {"notes": ["The remaining notes are on the crystal's structure and ground state.", "The magnetic order is undecided, since the lowest states are too close to rank with confidence."]}, "run_times": {"this_property": ["Our DFT code, r²SCAN+rVV10 single point with Bader charges (55 atoms, 96 k-points, spin-polarised): 1.9 min on 16 vCPUs (AMD EPYC)."]}}